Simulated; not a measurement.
{"formula": "Re2C", "space_group": "P6_3/mmc", "property": "relaxed structure and ground state", "method": {"name": "B3LYP", "program": "dft", "in_general": "The crystal is relaxed with density functional theory in a plane-wave PAW code, using B3LYP, a hybrid functional that was fitted to molecules, with a fifth of exact exchange, with spin. DFT starts from a learned potential's guess (PET-MAD or PET-OMat) where that lies near the starting structure, and from the starting structure too where the guess goes far. A few collinear magnetic orders are tried wherever a moment survives, and the relaxation keeps the starting symmetry unless such an order lowers it. All this is at 0 K, for perfectly ordered crystals, without zero-point energy, spin–orbit coupling, a Hubbard U or long-range dispersion forces. Here r²SCAN relaxes each crystal first and searches its magnetic orders. B3LYP then relaxes it again on a coarser k-mesh, and its energy is corrected to the usual mesh by the change that r²SCAN shows between the two. In HSE06, where we tested it, that leaves an error of about 2 meV per atom in an insulator, and up to 20 in a metal. Where both functionals give a crystal no moments and a gap of over 0.15 eV, and r²SCAN shows that the coarser mesh displaces its structure, that is corrected in the same way."}, "notes": ["B3LYP began from r²SCAN's result, and ran on a coarser k-mesh. Its energy is corrected to the usual mesh by the change that r²SCAN shows between the two, which in a metal leaves it uncertain by 5 to 20 meV per atom."], "values": {"volume_Å3_per_atom": 11.76, "density_g_per_cm3": 18.1, "formation_energy_eV_per_atom": -0.032, "band_gap_eV": 0.0, "magnetic_order": "none"}, "structure": {"cell": {"a": 2.872, "c": 9.873}, "sites": [["Re", "4f", "1/3", "2/3", 0.6082], ["C", "2c", "1/3", "2/3", 0.25]], "relaxed_in": "B3LYP", "starting_structure": "a calculated one from the Materials Project", "before_relaxation": {"space_group": "P6_3/mmc", "cell": {"a": 2.856, "c": 9.863}, "sites": [["Re", "4f", "1/3", "2/3", 0.6083], ["C", "2c", "1/3", "2/3", 0.25]]}}, "notes_on_the_results": {"notes": ["Relaxed Re₂C: space group P6_3/mmc, 6 atoms in the primitive cell, 11.76 Å³ per atom, 18.10 g/cm³", "Neighbours: Re has 3 C at 2.17 Å and 10 Re (3 at 2.70, 1 at 2.80 and 6 at 2.87 Å). C has 6 Re at 2.17 Å [CRe₆ trigonal prism].", "Formation energy: −0.032 eV per atom, from hcp Re (space group P6_3/mmc) and graphite (space group P6_3/mmc).", "Magnetism: no moments. No lower state with moments came from a search in r²SCAN, or from a start with high spins in B3LYP.", "r²SCAN had relaxed the crystal to 11.51 Å³ per atom.", "Band gap (B3LYP): none, so it is a metal."]}, "run_times": {"this_calculation": ["r²SCAN single point, 7 runs (6 atoms): from 4 s (192 k-points, spin-polarised) to 11 s (576 k-points, spin-polarised, light settings) on 4 vCPUs, summing to 44 s.", "r²SCAN relaxation, 2 runs (6 atoms): 6 s (676 k-points, 6 steps) and 7 s (1,445 k-points, 4 steps) on 4 vCPUs.", "B3LYP single point, 3 runs (6 atoms, 243 k-points): from 28 s to 50 s (spin-polarised) on 16 vCPUs, summing to 2.1 min.", "B3LYP relaxation (6 atoms, 243 k-points, 6 steps): 3.0 min on 16 vCPUs (AMD EPYC).", "Together these used 85 vCPU-minutes."]}}